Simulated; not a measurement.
{"formula": "Ca2RhIr3Sb4", "space_group": "P-4m2", "property": "magnetic moments under pressure", "method": {"name": "r²SCAN, from cells of slightly less and more volume with the shape and atoms relaxed, at 0 K", "program": "dft", "known_error": "In our tests of r²SCAN on three strongly magnetic metals, the net moment's fall with pressure was within 12% of the measured one in two of them, but three times too small in YFe₂, and in 29 crystals whose d ln m/d ln V was 1 or more, another meta-GGA found no magnetic order in half, and typically differed by a factor of two in the rest."}, "notes": ["The values leave out spin–orbit coupling."], "caution": "The crystal's structure or ground state is in some doubt; see the notes after the results.", "values": {"log_moment_slope_with_log_volume": 6.05, "hydrostatic_bulk_modulus_GPa": 119}, "structure": {"cell": {"a": 4.489, "c": 10.615}, "sites": [["Ca", "2g", 0, 0.5, 0.2459], ["Rh", "1a", 0, 0, 0], ["Ir", "1b", 0.5, 0.5, 0], ["Ir", "2g", 0, 0.5, 0.6258], ["Sb", "1c", 0.5, 0.5, 0.5], ["Sb", "1d", 0, 0, 0.5], ["Sb", "2g", 0, 0.5, 0.8686]], "relaxed_in": "r²SCAN", "starting_structure": "a calculated one from the Alexandria database"}, "ground_state": {"method": "r²SCAN", "program": "dft", "energy_above_hull_meV_per_atom": 60, "magnetic_order": "ferromagnetic", "kind_of_order_is_decided_in_this_method": false}, "notes_on_the_results": {"notes": ["With 2% less and more volume (steps of 0.02 in ln V), and the shape and atoms relaxed, in the same magnetic order, the pressure changes by +2.47 and −2.28 GPa, which is a bulk modulus of 119 GPa. Each 1% of volume changes a by 0.45% and c by 0.11%.", "The integral of the spin density's size, which is 0.06 μB per atom, changes by −14.78% when squeezed and by +9.41% when stretched, so d ln m/d ln V is 6.05. The net moment changes by −0.076 and +0.047 μB per formula unit.", "The remaining notes are on the crystal's structure and ground state.", "The magnetic order is undecided, since the lowest states are too close to rank with confidence. DFT often gives a metal weak moments that the real one lacks, so this one's may not be real."]}, "run_times": {"this_property": ["r²SCAN relaxation in a fixed cell, 7 runs (10 atoms, 432 k-points, spin-polarised): from 27 s to 91 s (both of those: 3 steps) on 16 vCPUs, summing to 6.2 min."]}}